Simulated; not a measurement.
{"formula": "In3Te", "space_group": "I4/mmm", "property": "Bader charges", "method": {"name": "r²SCAN+rVV10, with Bader's analysis of the density", "program": "our DFT code", "known_error": "In our tests on over 100 crystals, our DFT code's and VASP's mean charges of an element differed by 0.01 e in the median, and by about 0.3 e at most, in perchlorates, where our DFT code's match a calculation with all the electrons."}, "notes": ["Sites are numbered by element in the order of the structure's list, and are given only where an element's atoms differ by 0.05 e or more.", "A Bader charge is not an oxidation state: in a salt it's usually smaller, and in an alloy it also counts how the atoms share the space.", "Our own script averages the atoms' charges, and gives any maximum of the density on a bond between two like atoms of a non-metal or metalloid to those atoms.", "Electrons between the atoms, as in an electride, count as an atom's unless the density has a maximum there.", "The values leave out spin–orbit coupling."], "values": {"mean_charges_e": {"In": 0.26, "Te": -0.77}, "charges_of_unlike_sites_e": {"In1": 0.27, "In2": 0.21, "In3": 0.29}, "mean_basin_volumes_Å3": {"In": 26.2, "Te": 35.4}}, "structure": {"cell": {"a": 4.645, "c": 21.137}, "sites": [["In", "4c", 0, 0.5, 0], ["In", "4d", 0, 0.5, 0.25], ["In", "4e", 0, 0, 0.1318], ["Te", "4e", 0, 0, 0.3802]], "relaxed_in": "r²SCAN+rVV10", "starting_structure": "a calculated one from the Alexandria database"}, "ground_state": {"method": "r²SCAN+rVV10", "program": "our DFT code", "energy_above_hull_meV_per_atom": 137, "magnetic_order": "none"}, "run_times": {"this_property": ["Our DFT code, r²SCAN+rVV10 single point with Bader charges (8 atoms, 512 k-points): 34 s on 4 vCPUs (Intel Xeon)."]}}